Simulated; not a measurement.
{"material": "amorphous SiO₂/largely crystalline HfO₂ with an oxide layer of 75% Ca and 25% Mg", "family": "dipole layers between amorphous silica and largely crystalline hafnia", "design": {"dopant": "Ca", "codopant": "Mg", "share": 25}, "added_cations_1e14_per_cm2": {"Ca": 5.44, "Mg": 1.81}, "method": "Learned potentials made this structure. NEP89 quenched the two films, and PET-MAD relaxed them, and then, with every mass set to 25 u, melted the middle of the stack at 5000 K, held it at 3200 K for 4.5 ps, cooled it to 1400 K in 9 ps and then to 100 K, and relaxed it. r²SCAN at 500 eV (PAW, Γ point, dipole correction) then relaxed it for up to 12 steps, towards 0.12 eV/Å. Atoms tagged 0 stayed where the potentials put them, and those tagged 2 moved as one body. The undoped stacks' and crystalline oxides' values were calculated beforehand in the DFT code, with the same PAW files. A threshold shift is the vacuum step of a blank, which is the same stack with a layer of HfO₂, less this stack's.", "check_against_measurements": "This method missed its check: for six elements, differences between mean shifts were 0.32 V off, where 0.25 was allowed and predicting no change gives 0.44. That supports a large change's direction, and not its size. The other quantities are unchecked. No measured shift was compared for Ca.", "limits": "There is no silicon channel, gate metal or fixed charge, and the layer was put at the interface by hand. The potentials have no explicit long-range electrostatics. PET-MAD's energies favour large dipoles more than r²SCAN's do, so it probably exaggerates differences between layers. The slab's free faces can set its gap. The melt's height is fixed by an assumed volume for each oxide, which the added thickness mostly repeats.", "note": "This is one small glass. Its step scatters from glass to glass by 0.6 to 1.2 V, depending on the layer, so only the mean of many is a prediction. A state's shares are as the DFT code divides it among the atoms, and another division would give other shares.", "zero_of_the_shifts": "The blank only adds HfO₂ to HfO₂, which should shift nothing, yet its vacuum step lies 0.26 ± 0.05 V from that of the stack with no layer, for an unknown cause. So the zero of these shifts is unsure by about that much, and those from the blank were mostly more negative than the measured ones.", "threshold_shift_of_all_cells_V": {"mean": -0.756, "standard_error": 0.079, "cells": 127, "mean_from_the_stack_with_no_layer": -0.495}, "r2SCAN": {"vacuum_step_hafnia_less_silica_eV": -0.378, "slab_gap_eV": 3.924, "highest_filled_state_shares": {"Si": 0.0, "O": 0.94, "Hf": 0.05, "Ca": 0.01, "Mg": 0.0}, "lowest_empty_state_shares": {"Si": 0.33, "O": 0.62, "Hf": 0.01, "Ca": 0.03, "Mg": 0.02}, "threshold_shift_V": -1.597, "largest_force_left_eV_per_angstrom": 0.175, "dopants": {"Ca": {"effective_coordination_number": 4.86, "oxygen_bond_angstrom": 2.348, "share_of_its_oxygens_on_Si": 0.55, "share_of_its_oxygens_on_Hf": 0.62}, "Mg": {"effective_coordination_number": 3.38, "oxygen_bond_angstrom": 1.97, "share_of_its_oxygens_on_Si": 0.71, "share_of_its_oxygens_on_Hf": 0.43}}, "Si_O_Si_bridges": 40, "oxygens_on_one_Si": 16, "O_O_bonds": 0}, "structure_from_the_learned_potentials": {"cell_angstrom": [10.5, 10.5, 29.0], "elements": "Si Si O O O Si O Si Si O O Si O O Si O O O O O O Si O O Si Si Si Si O O O Si O O O O Si O Si O O O O O Si O O O Si O O Si O Si O O Si O O O Si O Si O O O O O Si O Si O O O O Hf O Hf O Hf O O Hf O Hf Hf O O Hf O O O Hf O Hf O Hf O O O Hf O Hf O Hf Hf O Hf O O O O O O O O O O O O Hf O O O O Hf Hf O O Hf O O O Hf Hf Hf O Hf O O Hf O O O Ca O Ca Ca O O Ca O O O Ca Ca Mg O Mg O", "tags": "0110110001000111101101101011110110011101111111001001001110100000110001002121111122221222211212122111112211122121112121212212121212222122211122111111111111111111", "positions_angstrom": [[5.265, 9.789, 6.487], [7.594, 5.794, 9.588], [1.337, 5.872, 15.093], [4.364, 3.748, 6.892], [9.872, 3.136, 11.377], [4.115, 6.099, 13.566], [2.082, 4.79, 7.543], [4.171, 7.804, 8.501], [0.012, 1.104, 7.214], [5.337, 9.111, 11.516], [4.382, 6.175, 8.22], [0.307, 8.926, 6.223], [2.952, 1.602, 7.697], [0.203, 3.429, 13.88], [8.738, 8.641, 13.691], [7.378, 4.287, 14.333], [6.194, 3.326, 11.344], [5.263, 8.869, 7.865], [7.869, 0.708, 10.972], [9.102, 9.954, 12.826], [6.665, 4.502, 9.013], [3.83, 9.621, 10.887], [1.724, 2.88, 9.465], [0.81, 10.486, 6.326], [10.226, 2.397, 12.792], [8.231, 9.89, 6.46], [0.247, 7.087, 15.26], [6.232, 7.706, 11.809], [3.306, 5.031, 12.656], [0.775, 1.16, 12.491], [0.596, 0.721, 8.712], [7.895, 0.594, 12.528], [5.38, 6.639, 12.683], [3.448, 6.298, 5.851], [4.139, 8.991, 5.561], [7.527, 7.902, 12.841], [2.441, 1.203, 12.722], [6.69, 0.325, 13.536], [2.056, 1.378, 9.03], [1.044, 8.138, 16.21], [9.384, 8.261, 9.997], [9.484, 6.198, 15.806], [8.764, 5.285, 10.745], [2.835, 2.571, 11.928], [10.261, 4.529, 10.619], [3.044, 10.174, 12.243], [1.498, 8.148, 5.432], [10.365, 4.466, 9.019], [7.296, 3.469, 15.728], [6.758, 9.815, 5.801], [2.825, 8.132, 7.642], [5.555, 3.602, 9.927], [8.307, 6.558, 8.312], [2.994, 7.885, 6.035], [3.668, 8.255, 9.995], [3.006, 0.319, 9.918], [2.845, 4.15, 11.395], [8.932, 0.849, 6.851], [10.132, 7.822, 13.907], [9.318, 9.075, 5.533], [3.603, 5.219, 7.112], [0.397, 2.699, 7.104], [4.455, 2.186, 7.499], [5.073, 0.924, 6.662], [4.0, 4.224, 10.222], [1.312, 4.814, 11.123], [5.297, 2.321, 8.898], [10.45, 8.149, 7.641], [1.056, 3.74, 8.212], [6.673, 6.899, 10.444], [9.045, 8.014, 8.471], [8.076, 9.159, 7.893], [2.005, 5.66, 23.509], [2.014, 9.75, 19.922], [9.0, 5.66, 23.505], [1.958, 8.704, 18.096], [8.896, 9.846, 19.854], [3.717, 6.022, 19.362], [0.345, 9.884, 17.918], [7.273, 0.71, 19.47], [8.994, 2.85, 23.565], [1.999, 0.409, 23.515], [0.252, 1.701, 23.143], [0.256, 0.448, 21.559], [0.184, 4.298, 15.689], [9.007, 9.538, 22.045], [9.005, 0.411, 23.516], [0.251, 3.174, 21.756], [3.753, 6.949, 23.141], [8.867, 3.275, 16.241], [0.28, 4.644, 17.827], [5.502, 8.099, 23.568], [5.452, 3.355, 18.329], [5.498, 0.409, 23.501], [3.773, 0.711, 19.439], [7.26, 0.442, 21.558], [2.003, 4.287, 22.037], [9.036, 4.573, 19.858], [9.4, 7.135, 18.965], [2.076, 1.783, 19.643], [9.15, 3.19, 18.399], [5.537, 9.829, 19.751], [8.998, 4.285, 22.039], [7.238, 5.696, 21.559], [0.202, 5.876, 19.483], [2.056, 3.264, 18.201], [3.544, 9.954, 17.838], [5.496, 4.289, 22.041], [2.005, 2.851, 23.565], [5.205, 7.287, 19.485], [2.003, 8.102, 23.567], [3.629, 7.436, 17.433], [1.872, 7.071, 19.303], [9.075, 1.799, 19.821], [7.257, 8.42, 21.756], [6.567, 4.453, 16.845], [5.498, 5.657, 23.519], [0.29, 2.116, 17.986], [3.74, 0.44, 21.554], [3.848, 2.203, 17.757], [5.503, 9.531, 22.038], [5.495, 2.85, 23.565], [2.04, 4.526, 19.869], [3.754, 8.416, 21.748], [7.075, 10.285, 17.592], [3.748, 1.7, 23.135], [6.711, 0.037, 15.556], [3.75, 3.164, 21.74], [1.919, 3.462, 16.14], [7.252, 6.949, 23.143], [0.256, 8.42, 21.746], [0.257, 5.697, 21.554], [7.245, 3.17, 21.746], [0.254, 0.611, 19.468], [0.255, 6.953, 23.137], [2.004, 9.537, 22.039], [3.757, 5.693, 21.557], [5.335, 8.637, 17.956], [5.443, 1.847, 19.743], [3.693, 4.754, 17.769], [7.248, 1.703, 23.137], [9.008, 8.099, 23.568], [6.864, 7.513, 17.387], [6.353, 2.117, 15.651], [7.277, 6.342, 19.402], [2.926, 1.192, 14.235], [3.92, 2.949, 15.274], [3.207, 9.409, 14.808], [8.168, 9.063, 15.168], [5.404, 4.629, 19.821], [6.944, 6.353, 15.468], [3.336, 7.353, 14.179], [5.206, 9.408, 15.796], [8.686, 1.946, 13.183], [9.797, 10.228, 10.557], [8.896, 8.735, 17.578], [3.171, 6.098, 16.06], [7.289, 2.442, 18.246], [7.595, 3.656, 12.513], [4.576, 5.254, 14.892]]}, "structure_after_r2SCAN": {"cell_angstrom": [10.5, 10.5, 29.0], "elements": "Si Si O O O Si O Si Si O O Si O O Si O O O O O O Si O O Si Si Si Si O O O Si O O O O Si O Si O O O O O Si O O O Si O O Si O Si O O Si O O O Si O Si O O O O O Si O Si O O O O Hf O Hf O Hf O O Hf O Hf Hf O O Hf O O O Hf O Hf O Hf O O O Hf O Hf O Hf Hf O Hf O O O O O O O O O O O O Hf O O O O Hf Hf O O Hf O O O Hf Hf Hf O Hf O O Hf O O O Ca O Ca Ca O O Ca O O O Ca Ca Mg O Mg O", "tags": "0110110001000111101101101011110110011101111111001001001110100000110001002121111122221222211212122111112211122121112121212212121212222122211122111111111111111111", "positions_angstrom": [[5.265, 9.789, 6.487], [7.57, 5.799, 9.582], [1.012, 6.14, 14.882], [4.364, 3.748, 6.892], [9.944, 2.984, 11.137], [3.886, 6.22, 13.373], [2.082, 4.79, 7.543], [4.171, 7.804, 8.501], [0.012, 1.104, 7.214], [5.244, 9.179, 11.434], [4.382, 6.175, 8.22], [0.307, 8.926, 6.223], [2.952, 1.602, 7.697], [-0.17, 3.666, 13.638], [8.469, 8.922, 13.503], [7.074, 4.606, 14.189], [6.124, 3.375, 11.35], [5.263, 8.869, 7.865], [7.528, 0.921, 10.676], [8.705, 10.168, 12.512], [6.665, 4.502, 9.013], [3.714, 9.629, 10.866], [1.735, 2.885, 9.447], [0.81, 10.486, 6.326], [10.032, 2.447, 12.676], [8.231, 9.89, 6.46], [-0.079, 7.358, 15.012], [6.08, 7.751, 11.718], [3.272, 4.862, 12.679], [0.589, 1.192, 12.608], [0.596, 0.721, 8.712], [7.536, 0.866, 12.236], [5.208, 6.643, 12.499], [3.448, 6.298, 5.851], [4.139, 8.991, 5.561], [7.284, 8.004, 12.816], [2.262, 1.191, 12.708], [6.346, 0.638, 13.267], [2.056, 1.378, 9.03], [0.649, 8.439, 15.953], [9.345, 8.311, 9.991], [9.143, 6.467, 15.519], [8.721, 5.231, 10.774], [2.689, 2.512, 11.849], [10.238, 4.484, 10.604], [2.857, 10.19, 12.178], [1.498, 8.148, 5.432], [10.365, 4.466, 9.019], [6.954, 3.763, 15.558], [6.758, 9.815, 5.801], [2.825, 8.132, 7.642], [5.524, 3.609, 9.916], [8.307, 6.558, 8.312], [2.994, 7.885, 6.035], [3.608, 8.242, 9.975], [3.019, 0.321, 9.865], [2.776, 4.094, 11.348], [8.932, 0.849, 6.851], [9.869, 8.124, 13.662], [9.318, 9.075, 5.533], [3.603, 5.219, 7.112], [0.397, 2.699, 7.104], [4.455, 2.186, 7.499], [5.073, 0.924, 6.662], [3.945, 4.204, 10.188], [1.268, 4.82, 11.124], [5.297, 2.321, 8.898], [10.45, 8.149, 7.641], [1.056, 3.74, 8.212], [6.648, 6.931, 10.394], [9.045, 8.014, 8.471], [8.076, 9.159, 7.893], [1.581, 5.9, 23.26], [1.617, 9.976, 19.667], [8.577, 5.9, 23.257], [1.603, 8.991, 17.797], [8.478, 10.088, 19.59], [3.292, 6.201, 19.224], [-0.034, 10.144, 17.67], [6.875, 0.946, 19.225], [8.57, 3.091, 23.316], [1.576, 0.65, 23.266], [-0.172, 1.942, 22.894], [-0.168, 0.688, 21.311], [-0.178, 4.571, 15.457], [8.583, 9.779, 21.797], [8.582, 0.652, 23.268], [-0.173, 3.415, 21.508], [3.329, 7.19, 22.893], [8.524, 3.502, 16.017], [-0.113, 4.894, 17.571], [5.078, 8.34, 23.32], [5.078, 3.605, 18.101], [5.074, 0.65, 23.253], [3.39, 0.977, 19.205], [6.837, 0.683, 21.31], [1.58, 4.528, 21.789], [8.636, 4.83, 19.606], [8.984, 7.383, 18.73], [1.682, 2.031, 19.395], [8.752, 3.433, 18.172], [5.139, 10.078, 19.49], [8.574, 4.526, 21.791], [6.815, 5.936, 21.31], [-0.208, 6.137, 19.225], [1.655, 3.505, 17.956], [3.172, 10.288, 17.588], [5.072, 4.53, 21.793], [1.581, 3.092, 23.317], [4.668, 7.548, 19.063], [1.579, 8.342, 23.319], [3.219, 7.951, 16.786], [1.511, 7.271, 18.88], [8.683, 2.044, 19.58], [6.833, 8.661, 21.508], [6.278, 4.745, 16.706], [5.074, 5.898, 23.271], [-0.098, 2.37, 17.745], [3.317, 0.681, 21.305], [3.47, 2.503, 17.524], [5.08, 9.772, 21.79], [5.071, 3.09, 23.317], [1.607, 4.756, 19.639], [3.33, 8.657, 21.5], [6.665, 10.56, 17.327], [3.324, 1.941, 22.886], [6.384, 0.354, 15.28], [3.326, 3.404, 21.492], [1.561, 3.73, 15.885], [6.828, 7.19, 22.895], [-0.168, 8.661, 21.498], [-0.167, 5.938, 21.306], [6.821, 3.41, 21.498], [-0.133, 0.857, 19.216], [-0.168, 7.194, 22.888], [1.58, 9.778, 21.791], [3.333, 5.934, 21.309], [4.952, 8.949, 17.606], [5.052, 2.121, 19.517], [3.276, 5.069, 17.553], [6.824, 1.944, 22.889], [8.584, 8.34, 23.32], [6.499, 7.8, 17.139], [5.984, 2.436, 15.431], [6.835, 6.599, 19.125], [2.766, 1.232, 14.205], [3.573, 3.184, 14.986], [2.873, 9.375, 14.735], [7.92, 9.459, 14.944], [4.995, 4.883, 19.598], [6.564, 6.647, 15.231], [2.997, 7.502, 13.614], [4.95, 9.646, 15.473], [8.431, 2.137, 12.935], [9.415, 10.394, 10.309], [8.518, 9.013, 17.35], [2.813, 6.262, 15.909], [6.897, 2.668, 18.007], [7.496, 3.984, 12.445], [4.318, 5.603, 14.822]]}, "run_times": ["melt and quench of 2 cells with the learned potential PET-MAD, 64 runs (160 atoms): 1,933 to 5,438 s each on 4 vCPUs (AMD EPYC, Intel Xeon).", "r²SCAN relaxation, 127 runs (160 atoms): 93 to 488 s each on 16 vCPUs (AMD EPYC, Intel Xeon).", "HSE06 single point, 4 runs (160 atoms): 426 to 916 s each on 16 vCPUs (AMD EPYC, Intel Xeon)."]}